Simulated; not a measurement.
{"what": "The passage of one Cu atom through monolayer 1H-WSe₂ with two neighbouring empty Se columns.", "series": ["Metals through monolayer 1H-WSe₂ with two neighbouring empty Se columns (the metal changes)", "Cu through openings in monolayer 1H-WSe₂ (the opening changes)"], "method": "Plane-wave PAW DFT in our DFT code, with a smooth cutoff about 450 eV, Gaussian smearing of 0.01 eV, a dipole correction and a search for lower electronic states at each minimum and top. Structures, and every value that names no other method, are from r²SCAN+rVV10 on Γ alone, at its own lattice constant. The values of HSE06+rVV10, rev-vdW-DF2, RPBE are single points at those structures, and not their own minima or saddles. HSE06's rVV10 has our DFT code's own fitted damping. RPBE has no dispersion. Each value under energies includes the change that r²SCAN+rVV10 gave on a Γ-centred 3×3 k-mesh. The periodic cell is neutral, with one guest, and the sheet free-standing, with no substrate, metal film or field. Energies are static, with no zero-point or thermal terms, and with collinear spin and no spin–orbit coupling.", "search": "The learned potential PET-MAD-S 1.6 proposed the structures: it dropped the atom on up to ten spots of each face (or of one, where they're alike) and put it at 16 random places in the sheet, all within 3.1 Å of the defect's middle, and relaxed 14 ways through, of which 2 had their minima relaxed in DFT. The minima and tops given here were then relaxed in r²SCAN+rVV10, with every atom free and the cell fixed, the tops by a climbing elastic band. The atom was also dropped into the widest channel in r²SCAN+rVV10 itself. The path is the lowest over all those hops, which may be joined through copies by symmetry. Hops that looked far lower than the highest weren't climbed. No path was tried on which the atom stays behind in place of one of the sheet's, so a lower route may exist.", "lab_check": "The barriers are unchecked, as we found no measured one for a metal's passage through a known opening. Against related measurements, mostly on supported sheets or bulk crystals, r²SCAN+rVV10 missed two of our marks. Taking a top under the free atom's energy plus 0.3 eV as passable, it gave 4 of 5 reported outcomes (3 of them inferred with DFT's help), but not the only one that was blocked, Au at bilayer silica. For K on graphene it gave a binding 46% (0.46 eV) stronger, and a height just over 7% lower, than those on graphite, against marks of 25% and 7%. It met our marks on 6 bond lengths in graphene's holes (1.2% off on average; 4 are EXAFS fits of N-doped carbon powders) and on adatoms' sites and magnetism (5 of 6 right, but not Co's site).", "known_errors": "The search can miss a lower path or minimum. A second one, with other random starts and twice the effort, moved 5 of 58 random cases' barriers by over 0.1 eV: one down by 0.4 eV (53%), and four up by 8 to 14%. Another learned potential led DFT to a barrier over 0.1 eV lower in 2 of 27 (by 4 to 5%), and to such a deeper minimum in 1 of 28 (by 7% of its binding). Cells about twice as large moved 10 barriers by 0.05 eV on average (1.5% of their mean, but 45% of the smallest), and their binding energies by up to 7%, though the cases that depend most on the k-mesh weren't among them. In 4 cases VASP, on the same structures, differed by up to 0.02 eV in the barrier (at most 8%) and up to 0.13 eV in the binding energy (29% of that one).", "definitions": "A minimum counts if the guest has pulled none of the sheet's atoms from its place and lies within 3.9 Å of the defect's axis, or else only where no other was found. A landing is the lowest such one that an atom dropped from that side relaxed into, which can lie within the sheet, or at which the proposed paths stopped at over 2.2 Å from the middle on that side, if the way from there has the same top. A barrier is the path's top over that landing, so it leaves out the energy to get away again afterwards. The binding energy is the free atom's and the empty sheet's, less that of the deepest minimum that counts, which needn't lie on the path. A height is over the sheet's middle plane, as that lies about the atom. The solid metal is fcc Cu.", "empty_sheet": {"cell": "W27Se50", "unstrained_lattice_constant_A": 3.299, "faces_are_alike": true, "widest_straight_channel_radius_to_the_nuclei_A": 1.65, "cell_moment_muB": {"r²SCAN+rVV10": 0.0, "HSE06+rVV10": 0.0, "rev-vdW-DF2": 0.0, "RPBE": 0.0}, "highest_filled_and_lowest_empty_level_from_the_upper_vacuum_eV": {"r²SCAN+rVV10": [-5.37, -4.51], "HSE06+rVV10": [-5.61, -4.37]}, "about": "This is the lowest form that was found from starts near the plain cut. One whose atoms have hopped to other sites could be lower.", "largest_move_as_the_opening_relaxed_A": 0.38}, "free_atom_moment_muB": {"r²SCAN+rVV10": 1.0, "HSE06+rVV10": 1.0, "rev-vdW-DF2": 1.0, "RPBE": 1.0}, "outcome": "In r²SCAN+rVV10 the opening holds the atom 2.1 eV more tightly than the perfect sheet does, so getting away costs more than passing.", "energies": {"barrier_from_above_eV": {"r²SCAN+rVV10": 1.21, "HSE06+rVV10": 1.24, "rev-vdW-DF2": 1.36, "RPBE": 1.56}, "binding_energy_eV": {"r²SCAN+rVV10": 3.45, "HSE06+rVV10": 3.18, "rev-vdW-DF2": 2.96, "RPBE": 2.32}, "top_over_the_free_atom_eV": {"r²SCAN+rVV10": -2.24, "HSE06+rVV10": -1.95, "rev-vdW-DF2": -1.6, "RPBE": -0.77}, "deepest_minimum_over_the_solid_metal_eV": {"r²SCAN+rVV10": 0.68}, "top_over_the_solid_metal_eV": {"r²SCAN+rVV10": 1.89}, "deepest_minimum_over_an_adatom_on_the_perfect_sheet_eV": {"r²SCAN+rVV10": -2.13, "HSE06+rVV10": -2.27, "rev-vdW-DF2": -1.97, "RPBE": -1.88}, "top_over_an_adatom_on_the_perfect_sheet_eV": {"r²SCAN+rVV10": -0.92, "HSE06+rVV10": -1.03, "rev-vdW-DF2": -0.61, "RPBE": -0.32}}, "agreement": {"barrier_from_above": "The 4 functionals span 0.35 eV (29% of r²SCAN+rVV10's value), and agree on the sign.", "binding_energy": "The 4 functionals span 1.13 eV (33% of r²SCAN+rVV10's value), and agree on the sign.", "top_over_the_free_atom": "The 4 functionals span 1.47 eV (66% of r²SCAN+rVV10's value), and agree on the sign."}, "rates": {"about": "log₁₀ of the passages a second of an atom at the upper landing, by Arrhenius's law with an assumed, and not calculated, attempt frequency of 10¹³ per second. It leaves out getting away on the far side, and the atom's leaving by easier ways.", "at_100_C": {"r²SCAN+rVV10": -3.3, "HSE06+rVV10": -3.7, "rev-vdW-DF2": -5.4, "RPBE": -8.1, "spread_in_decades": 4.7}, "at_400_C": {"r²SCAN+rVV10": 3.9, "HSE06+rVV10": 3.7, "rev-vdW-DF2": 2.8, "RPBE": 1.3, "spread_in_decades": 2.6}}, "landing_from_above": {"height_A": 1.81, "nearest_neighbours_A": {"W": [2.56, 2.58, 2.6], "Se": [2.68]}, "guest_hirshfeld_moment_muB": 0.08, "guest_bader_charge_e": 0.04, "largest_move_of_a_sheet_atom_A": 0.31, "cell_moment_muB": {"r²SCAN+rVV10": 1.0, "HSE06+rVV10": 1.0, "rev-vdW-DF2": 1.0, "RPBE": 1.0}, "highest_filled_and_lowest_empty_level_from_the_upper_vacuum_eV": {"r²SCAN+rVV10": [-5.0, -4.6], "HSE06+rVV10": [-5.29, -4.47]}}, "top_of_the_path": {"height_A": -0.0, "nearest_neighbours_A": {"W": [2.44, 2.45, 2.48, 3.07]}, "guest_hirshfeld_moment_muB": 0.13, "guest_bader_charge_e": -0.19, "sheet_bonds_opened": ["W–W from 2.80 to 4.38 Å"], "sheet_bonds_made": ["Se–W from 4.11 to 2.68 Å", "Se–W from 4.11 to 2.68 Å"], "largest_move_of_a_sheet_atom_A": 1.49, "cell_moment_muB": {"r²SCAN+rVV10": 1.0, "HSE06+rVV10": 1.0, "rev-vdW-DF2": 1.0, "RPBE": 1.0}, "highest_filled_and_lowest_empty_level_from_the_upper_vacuum_eV": {"r²SCAN+rVV10": [-5.08, -4.65], "HSE06+rVV10": [-5.35, -4.46]}, "energy_of_bending_the_sheet_alone_eV": 2.61}, "path": {"about": "From above to below, in r²SCAN+rVV10, without the finer mesh. Energies count from the landing from above, and the images' include the smearing's entropy.", "steps": [{"minimum_eV": 0.0, "height_A": 1.81, "nearest_neighbours_A": {"W": [2.56, 2.58, 2.6], "Se": [2.68]}}, {"hop": "climbed", "top_eV": 1.18, "images_height_A": [1.81, 1.34, 0.92, 0.8, -0.0, -0.82, -0.91, -1.31, -1.81], "images_eV": [0.0, 0.32, 0.85, 0.93, 1.18, 0.93, 0.85, 0.33, 0.0], "images_cell_moment_muB": [1.0, 1.0, 1.0, 1.0, 1.0, 1.0, 1.0, 1.0, 1.0]}, {"minimum_eV": 0.0, "height_A": -1.81, "nearest_neighbours_A": {"W": [2.56, 2.58, 2.6], "Se": [2.68]}}], "crosses_this_far_from_the_axis_A": 1.2, "higher_paths_tops_eV": [1.2]}, "structures": {"about": "Cartesian positions in Å, from r²SCAN+rVV10, of the guest and of 24 of the sheet's atoms about its way.", "cell": [[14.846, 8.572, 0.0], [-14.846, 8.572, 0.0], [0.0, 0.0, 17.0]], "empty": ["W 2.13 -0.62 0.00", "Se 3.93 -1.40 1.64", "Se 3.93 -1.40 -1.64", "Se -3.95 1.44 1.66", "Se -3.95 1.44 -1.66", "W -0.66 -0.38 0.00", "W -2.23 2.23 0.00", "Se -2.43 4.16 1.64", "Se -2.43 4.16 -1.64", "W 0.53 2.15 0.00", "Se 2.18 1.26 1.67", "Se 2.18 1.26 -1.67", "W -0.82 5.17 0.00", "Se 0.76 4.10 1.64", "Se 0.76 4.10 -1.64", "W 3.99 2.30 0.00", "W -2.34 -3.18 0.00", "Se -0.73 -4.14 1.66", "Se -0.73 -4.14 -1.66", "W 0.82 -3.04 0.00", "Se 2.39 -4.18 1.64", "W -3.93 -0.43 0.00", "Se -2.17 -1.25 1.72", "Se -2.17 -1.25 -1.72"], "landing_from_above": ["Cu -0.94 1.07 1.82", "W 2.18 -0.62 0.02", "Se 3.96 -1.41 1.66", "Se 3.95 -1.40 -1.64", "Se -3.96 1.44 1.66", "Se -3.96 1.45 -1.65", "W -0.51 -0.65 -0.04", "W -2.26 2.34 0.00", "Se -2.45 4.23 1.66", "Se -2.43 4.22 -1.66", "W 0.54 2.25 0.04", "Se 2.24 1.29 1.68", "Se 2.18 1.27 -1.63", "W -0.82 5.21 0.01", "Se 0.77 4.17 1.68", "Se 0.75 4.14 -1.64", "W 3.99 2.31 0.01", "W -2.38 -3.24 -0.01", "Se -0.75 -4.18 1.65", "Se -0.74 -4.18 -1.67", "W 0.80 -3.08 -0.01", "Se 2.39 -4.19 1.65", "W -3.94 -0.44 0.00", "Se -2.17 -1.31 1.70", "Se -2.20 -1.31 -1.71"], "top_of_the_path": ["Cu -1.05 0.52 0.00", "W 2.19 -0.82 0.00", "Se 3.95 -1.45 1.66", "Se 3.95 -1.45 -1.66", "Se -4.00 1.54 1.68", "Se -4.00 1.54 -1.68", "W -0.46 -1.86 0.00", "W -2.42 2.59 0.00", "Se -2.47 4.38 1.71", "Se -2.47 4.38 -1.71", "W 0.50 2.41 0.00", "Se 2.13 1.24 1.59", "Se 2.13 1.24 -1.59", "W -0.85 5.27 0.00", "Se 0.73 4.22 1.68", "Se 0.73 4.22 -1.68", "W 3.96 2.30 0.00", "W -2.68 -3.29 0.00", "Se -0.69 -4.00 1.60", "Se -0.69 -4.00 -1.60", "W 1.31 -3.51 0.00", "Se 2.68 -4.39 1.81", "W -4.00 -0.33 0.00", "Se -2.30 -1.31 1.67", "Se -2.30 -1.31 -1.67"]}, "run_times": ["relaxation with r²SCAN+rVV10 in our DFT code (3 atoms): 8 s on 8 vCPUs (AMD EPYC).", "starting structures, relaxed by the learned potential PET-MAD-S 1.6 (77 atoms): 65 s on 4 vCPUs (AMD EPYC).", "r²SCAN+rVV10 relaxations in our DFT code, with searches for lower electronic states, 22 runs (77 to 78 atoms): 145 to 295 s each on 16 vCPUs (AMD EPYC).", "a search for resting places and paths, by the learned potential PET-MAD-S 1.6 (78 atoms): 949 s on 8 vCPUs (AMD EPYC).", "r²SCAN+rVV10 climbing elastic band in our DFT code, with a search for lower electronic states at its top, 2 runs (78 atoms): 1,279 to 1,561 s each on 16 vCPUs (AMD EPYC).", "single points in our DFT code, with searches for lower electronic states, by r²SCAN+rVV10, rev-vdW-DF2, RPBE, 4 runs (1 to 78 atoms): 31 to 582 s each on 16 vCPUs (AMD EPYC).", "HSE06+rVV10 single point in our DFT code, started from r²SCAN+rVV10's, with searches for lower electronic states, 4 runs (1 to 78 atoms): 22 to 48 s each on one H200.", "single points in our DFT code, with searches for lower electronic states, by r²SCAN+rVV10 (77 atoms): 220 s on 16 vCPUs (AMD EPYC).", "r²SCAN+rVV10 relaxation of the solid metal in our DFT code (1 atoms): 8 s on 8 vCPUs (AMD EPYC)."]}